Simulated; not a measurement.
{"formula": "Pt2CuZn8", "space_group": "Immm", "property": "relaxed structure and formation energy", "method": {"name": "r²SCAN", "program": "our DFT code", "known_error": "On alloys and other crystals with few anions or none in our tests, it missed measured formation enthalpies by 0.05 eV per atom and volumes by 1.5% on average. Its competing phases and elements may have used any of our builds. Put on one zero, their energies agreed within 0.13 meV per atom in nine of ten, but about one magnetic run in fifty ended in another state."}, "notes": ["A learned potential took the relaxation's first steps, and DFT finished it. No distortion of lower symmetry was looked for, except any that an order of spins or orbitals brings, so the crystal may be unstable against one.", "The values with spin–orbit coupling rest on a further run, with no atom moved. All the others leave it out. In our tests on six compounds, our DFT code and VASP differed by 0.01 eV per atom on average in the coupling's effect on the formation energy.", "The hull is built from a list of measured and predicted phases of these elements, in the same method. Most of those were relaxed by a learned potential and then loosely by DFT, which in a few left the potential's cell as it was.", "In our tests the cohesive energies of 22 transition metals missed by 0.4 eV per atom on average, and a compound carries its elements' errors in proportion.", "The states at the Fermi level are averaged over about 0.1 eV.", "A label such as Zn1 counts that element's sites, in the structure's order.", "The formation energy is relative to fcc Pt, fcc Cu and hcp Zn.", "Our list of phases has no other structure of this formula, so none was compared."], "values": {"formation_energy_eV_per_atom": -0.305, "energy_above_hull_meV_per_atom": 48, "cohesive_energy_eV_per_atom": 2.76, "band_gap_eV": 0.0, "states_at_fermi_level_per_eV_per_atom": 0.25, "unenhanced_sommerfeld_coefficient_mJ_per_K2_per_mol_of_atoms": 0.58, "density_g_per_cm3": 10.26, "volume_Å3_per_atom": 14.38, "magnetic_order": "none", "formation_energy_with_spin_orbit_eV_per_atom": -0.294, "band_gap_with_spin_orbit_eV": 0.0, "states_at_fermi_level_with_spin_orbit_per_eV_per_atom": 0.25, "dimensions_of_bonding": 3, "is_polar": false, "nearest_neighbours_Å": {"Cu–Zn": 2.51, "Pt–Zn": 2.58, "Zn–Zn": 2.6}, "neighbours": {"Pt": "10 Zn at 2.58 to 2.64 Å", "Cu": "8 Zn (4 at 2.51 and 4 at 2.63 Å) [cube]", "Zn1": "7 Zn (4 at 2.60, 1 at 2.67 and 2 at 2.69 Å) and 2 Pt at 2.61 Å", "Zn2": "2 Cu at 2.51 Å, 2 Pt at 2.63 Å and 9 Zn at 2.69 to 2.96 Å", "Zn3": "3 Pt (1 at 2.58 and 2 at 2.64 Å), 9 Zn at 2.60 to 3.14 Å and 1 Cu at 2.63 Å"}, "shortest_distances_of_other_pairs_Å": {"Pt–Cu": 3.06}, "lowest_mixture_of_other_formulas": [{"formula": "PtZn3", "space_group": "I4/mmm", "share_of_atoms": 0.669, "formation_energy_eV_per_atom": -0.441, "structure_is_from": "the Materials Project"}, {"formula": "Cu5Zn8", "space_group": "I-43m", "share_of_atoms": 0.236, "formation_energy_eV_per_atom": -0.126, "structure_is_from": "the Materials Project"}, {"formula": "Pt2Zn11", "space_group": "I-43m", "share_of_atoms": 0.095, "formation_energy_eV_per_atom": -0.306, "structure_is_by_analogy": true}], "energy_above_that_mixture_meV_per_atom": 48}, "structure": {"cell": {"a": 4.127, "b": 7.22, "c": 10.613}, "sites": [["Pt", "4i", 0, 0, 0.2882], ["Cu", "2a", 0, 0, 0], ["Zn", "4h", 0, 0.1846, 0.5], ["Zn", "4j", 0.5, 0, 0.1349], ["Zn", "8l", 0, 0.2923, 0.1481]], "relaxed_in": "r²SCAN", "before_relaxation": {"source": "a calculated one from the Alexandria database", "space_group": "Immm", "cell": {"a": 4.129, "b": 7.277, "c": 11.007}, "sites": [["Pt", "4i", 0, 0, 0.2917], ["Cu", "2a", 0, 0, 0], ["Zn", "4h", 0, 0.1846, 0.5], ["Zn", "4j", 0.5, 0, 0.137], ["Zn", "8l", 0, 0.2885, 0.1496]]}}, "notes_on_the_results": {"notes": ["No lower state came from starting with parallel spins."]}, "run_times": {"relaxation_and_ground_state": ["The learned potential PET-MAD, first guess at the structure, which DFT may not use (11 atoms): 13 s on 4 vCPUs (AMD EPYC).", "Our DFT code, r²SCAN single point, 5 runs (11 atoms): from 15 s (72 k-points, spin-polarised) to 29 s (540 k-points) on 4 vCPUs (AMD EPYC), summing to 1.8 min.", "Our DFT code, r²SCAN relaxation, 2 runs (11 atoms): 18 s (540 k-points, 6 steps) and 21 s (288 k-points, 9 steps) on 16 vCPUs (AMD EPYC).", "Our DFT code, r²SCAN single point with band energies (11 atoms, 288 k-points, bands at 244 k-points): 16 s on 16 vCPUs (AMD EPYC).", "Our DFT code, r²SCAN single point with density of states (11 atoms, 135 k-points, 1,080-point k-mesh for the density of states): 11 s on 16 vCPUs (AMD EPYC).", "Our DFT code, r²SCAN+SOC single point with density of states (11 atoms, 135 k-points, 1,080-point k-mesh for the density of states): 27 s on 16 vCPUs (AMD EPYC).", "Together these used 33 vCPU-minutes."]}}